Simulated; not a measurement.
{"formula": "BaCuAs", "space_group": "P-6m2", "property": "infrared spectrum", "method": {"name": "r²SCAN+rVV10, from the harmonic vibrations at Γ and the Born charges, with the response to a field in r²SCAN", "program": "dft", "known_error": "In our tests of r²SCAN on 200 measured infrared and Raman lines of 41 crystals, half of the frequencies were within 1.6% and nine in ten within 7%, soft ones worst, but no intensity was compared with a measurement."}, "notes": ["Only a few kinds of bond are examined in naming a mode's motion, so it may also stretch others.", "The lines are at their harmonic, transverse frequencies. Stability away from Γ wasn't calculated. Intensities are areas, averaged over directions and for a mole of the formula as it's written. A relative one has the largest as 100. Brackets give the direction of the field that is absorbed. Only the main shares of the kinetic energy are given."], "caution": "Some of these results are doubtful; see the notes after them.", "structure": {"cell": {"a": 4.292, "c": 4.626}, "sites": [["Ba", "1a", 0, 0, 0], ["Cu", "1d", "1/3", "2/3", 0.5], ["As", "1f", "2/3", "1/3", 0.5]], "relaxed_in": "r²SCAN+rVV10", "starting_structure": "a calculated one from the Alexandria database"}, "values": {"infrared_active_lines": 4, "strongest_line_cm-1": null}, "ground_state": {"method": "r²SCAN+rVV10", "program": "dft", "energy_above_hull_meV_per_atom": 0, "magnetic_order": "none"}, "notes_on_the_results": {"notes": ["In r²SCAN+rVV10 the gap is only 0.18 eV, under the 0.3 eV that we ask of an infrared spectrum. So the spectrum's numbers are only as calculated, and none but the number of lines counts as a value.", "By symmetry, the optical modes are 2A2″, seen in infrared spectra alone; and 2E′, seen in both Raman and infrared spectra.", "The Born charges, as means over directions and each element's atoms, are 2.61 for Ba, 0.35 for Cu and −2.96 for As. A line's dipole needn't follow from the mean Born charges, since their principal values run from 2.16 to 3.51 for Ba and from −0.78 to 0.92 for Cu.", "The remaining notes are on the crystal's structure and ground state.", "In r²SCAN+rVV10, a gap as narrow as this crystal's is often half the real one, or less."]}, "run_times": {"this_property": ["r²SCAN+rVV10 finite-difference Γ-point phonons with their ground state (3 atoms, 7×7×7 k-mesh): 34 s on 4 vCPUs (AMD EPYC).", "r²SCAN DFPT permittivity and Born charges with their ground state (3 atoms, 7×7×7 k-mesh, 2,548-point k-mesh for the density and further k-points of its own for the field's response): 1.9 min on 4 vCPUs (AMD EPYC).", "Together these used 10 vCPU-minutes."]}}